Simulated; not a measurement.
{"formula": "Sr2Ca2MnFe3O12", "space_group": "Pm", "property": "magnetic moments under pressure", "method": {"name": "r²SCAN+U (U = 1.7 eV on Mn and 2.5 eV on Fe), from cells of slightly less and more volume with the shape and atoms relaxed, at 0 K", "program": "dft", "known_error": "In our tests of r²SCAN on three strongly magnetic metals, the net moment's fall with pressure was within 12% of the measured one in two of them, but three times too small in YFe₂, and in 29 crystals whose d ln m/d ln V was 1 or more, another meta-GGA found no magnetic order in half, and typically differed by a factor of two in the rest."}, "notes": ["The remaining notes are on the crystal's structure and ground state.", "r²SCAN+U can choose the wrong magnetic order, or give one to a crystal that really has none."], "caution": "Some of these results are doubtful; see the notes after them.", "values": {"log_moment_slope_with_log_volume": null, "hydrostatic_bulk_modulus_GPa": null}, "structure": {"cell": {"a": 7.635, "b": 7.573, "c": 7.625, "beta": 89.95}, "sites": [["Sr", "1a", -0.0105, 0, 0.0018], ["Sr", "1a", 0.4898, 0, 0.0018], ["Sr", "1b", 0, 0.5, 0], ["Sr", "1b", 0.5075, 0.5, 0.5002], ["Ca", "1a", -0.0024, 0, 0.5012], ["Ca", "1a", 0.4961, 0, 0.5014], ["Ca", "1b", 0.0183, 0.5, 0.4989], ["Ca", "1b", 0.4915, 0.5, 0.0006], ["Mn", "2c", 0.2495, 0.2496, 0.2527], ["Fe", "2c", 0.2493, 0.2497, 0.749], ["Fe", "2c", 0.7486, 0.2504, 0.2533], ["Fe", "2c", 0.7485, 0.2504, 0.7488], ["O", "1a", 0.2812, 0, 0.276], ["O", "1a", 0.2714, 0, 0.7275], ["O", "1a", 0.7251, 0, 0.2312], ["O", "1a", 0.7306, 0, 0.773], ["O", "1b", 0.22, 0.5, 0.24], ["O", "1b", 0.231, 0.5, 0.7632], ["O", "1b", 0.7808, 0.5, 0.284], ["O", "1b", 0.7762, 0.5, 0.7165], ["O", "2c", 0.0007, 0.2224, 0.2743], ["O", "2c", 0.2656, 0.2681, 0.5], ["O", "2c", 0.2324, 0.2337, 0.0021], ["O", "2c", 0.4976, 0.2807, 0.2302], ["O", "2c", 0.5013, 0.2741, 0.7709], ["O", "2c", 0.7622, 0.2737, 0.999], ["O", "2c", 0.724, 0.2178, 0.5027], ["O", "2c", 0.9971, 0.2295, 0.7275]], "relaxed_in": "r²SCAN+U (U = 1.7 eV on Mn and 2.5 eV on Fe)", "starting_structure": "a calculated one from the Materials Project"}, "ground_state": {"method": "r²SCAN+U", "program": "dft", "energy_above_hull_meV_per_atom": 26, "magnetic_order": "ferromagnetic"}, "notes_on_the_results": {"notes": ["Under pressure the structure rearranges, with atoms moving by up to 0.42 Å, so the numbers that follow may be far off, and don't count as results. With 2% less and more volume (steps of 0.02 in ln V), and the shape and atoms relaxed, in the same magnetic order, the pressure changes by +3.54 and −3.17 GPa, which is a bulk modulus of 168 GPa. Each 1% of volume changes a by 0.32%, b by 0.34% and c by 0.34%, and the angles too. The integral of the spin density's size, which is 0.81 μB per atom, changes by −0.64% when squeezed and by +0.70% when stretched, so d ln m/d ln V is 0.33. The net moment doesn't change.", "Its elastic constants didn't settle whether the structure is mechanically stable, and these results are for it with its symmetry kept.", "The remaining notes are on the crystal's structure and ground state.", "The crystal comes out as a metal with its U, which suits insulators: a U favours moments, and an order of charges or orbitals that would open a gap can be missed."]}, "run_times": {"this_property": ["r²SCAN+U relaxation in a fixed cell, 9 runs (40 atoms, 200 k-points, spin-polarised): from 5.3 min (4 steps) to 44 min (17 steps) on 16 vCPUs (Intel Xeon), summing to 2.6 h."]}}